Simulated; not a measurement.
{"formula": "SbAs", "space_group": "P2_13", "property": "band gap", "method": {"name": "HSE06, without phonons or spin–orbit coupling, but for the values that name the coupling", "program": "dft", "known_error": "In our tests on 27 semiconductors to which it gave under 1 eV, HSE06 missed the measured gap by 0.2 eV on average."}, "notes": ["HSE06's band edges were sought on its k-mesh, at points where the ground state's bands lie at or near their edges, and where its own levels pointed to a narrower gap. So a place that symmetry doesn't fix is usually taken from those bands, and is only rough.", "The change that spin–orbit coupling makes to the gap is from HSE06 made self-consistent with it.", "Coordinates of k are in the reciprocal axes of the conventional cell."], "caution": "The crystal's structure or ground state is in some doubt; see the notes after the results.", "values": {"band_gap_eV": 0.84, "gap_type": "indirect", "valence_top_at": "near k = (0.4, 0, 0)", "conduction_bottom_at": "near k = (0.4, 0, 0.2)", "least_direct_gap_eV": 0.89, "least_direct_gap_at": "near k = (0.4, 0, 0)", "band_gap_with_spin_orbit_eV": 0.8, "least_direct_gap_with_spin_orbit_eV": 0.86}, "measured": ["Measured on SbAs (R3m): band gap 0 eV (metallic, no gap)."], "structure": {"cell": {"a": 6.083}, "sites": [["Sb", "4a", 0.2769, 0.2769, 0.2769], ["As", "4a", 0.787, 0.787, 0.787]], "relaxed_in": "r²SCAN+rVV10", "starting_structure": "a calculated one from the Alexandria database"}, "ground_state": {"method": "r²SCAN+rVV10", "program": "dft", "energy_above_hull_meV_per_atom": 50, "band_gap_eV": 0.58, "band_gap_with_spin_orbit_eV": 0.55, "magnetic_order": "none"}, "notes_on_the_results": {"notes": ["At their nearest, the two edges' k-points lie 0.21 Å⁻¹ apart.", "The remaining notes are on the crystal's structure and ground state.", "The crystal lies 50 meV per atom above another structure of this formula, one from the Materials Project in space group R3m."]}, "run_times": {"this_property": ["HSE06 single point with band energies, 3 runs (8 atoms): from 15 s (3×3×3 k-mesh, bands at 2 k-points) to 91 s (5×5×5 k-mesh, bands at 5 k-points) on 16 vCPUs (Intel Xeon), summing to 2.3 min.", "HSE06+SOC single point with band energies (8 atoms, 3×3×3 k-mesh, bands at 2 k-points): 1.9 min on 16 vCPUs (AMD EPYC).", "Together these used 66 vCPU-minutes."]}}